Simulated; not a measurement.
{"formula": "CsDy2Cu3S5", "space_group": "Cmcm", "property": "band gap", "method": {"name": "HSE06, without phonons or spin–orbit coupling", "program": "our DFT code", "known_error": "In our tests on 80 compounds of Cu or Ag, HSE06 missed the measured gap by 0.35 eV on average, and was usually too narrow."}, "notes": ["Real 4f levels can lie within the gap, and absorb light below it.", "Coordinates of k are in the reciprocal axes of the conventional cell.", "The remaining notes are on the crystal's structure and ground state.", "Dy is calculated as trivalent, with its 4f electrons held in the core, so their moment and levels are left out. Its PAW file is pslibrary's, regenerated with an added f projector that was set by agreement with VASP."], "values": {"band_gap_eV": 2.43, "gap_type": "direct", "valence_top_at": "zone-boundary point k = (0, 1, 0)", "conduction_bottom_at": "zone-boundary point k = (0, 1, 0)", "least_direct_gap_eV": 2.43}, "structure": {"cell": {"a": 3.949, "b": 14.008, "c": 16.821}, "sites": [["Cs", "4c", 0, 0.0629, 0.25], ["Dy", "8f", 0, 0.1926, 0.5917], ["Cu", "4c", 0, 0.3421, 0.25], ["Cu", "8f", 0, 0.4168, 0.5356], ["S", "4c", 0, 0.7698, 0.25], ["S", "8f", 0, 0.1683, 0.0679], ["S", "8f", 0, 0.4379, 0.1076]], "relaxed_in": "r²SCAN", "starting_structure": "a measured one from the Crystallography Open Database"}, "ground_state": {"method": "r²SCAN", "program": "our DFT code", "energy_above_hull_meV_per_atom": 0, "band_gap_eV": 1.72, "magnetic_order_without_4f_moments": "none"}, "run_times": {"this_property": ["Our DFT code, HSE06 single point with band energies (22 atoms, 24 k-points, bands at 4 k-points): 4.7 min on 16 vCPUs (AMD EPYC)."]}}